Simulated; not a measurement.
{"material": "amorphous Ge₄₇S₃₀Te₂₃", "nominal_atomic_percent": {"Ge": 47.0, "S": 30.0, "Te": 23.0}, "how_its_cells_were_made": "A learned potential (a NEP) cooled 6 melts of about 100 atoms (starting temperature 1200 K) at 0.7 K/ps, under 0.3 GPa, and another, PET-MAD, annealed them. VASP, in r²SCAN+rVV10 without spin, then relaxed each glass's atoms and volume at 0 K. The melts were cooled under a load, which was chosen to bring six trial glasses near their measured densities. So fast a quench leaves more disorder than a real glass has, and the composition may really crystallise or unmix.", "cell": "Number 2 of 6. One cell's values scatter about the glass's.", "atoms_in_the_cell": {"Ge": 47, "S": 30, "Te": 23}, "structure": {"method": "A learned potential's quench, last relaxed in r²SCAN+rVV10 by our DFT code.", "cubic_cell_side_angstrom": 13.881, "positions_angstrom": {"Ge": [[2.54, 5.11, 13.73], [2.0, 10.93, 7.86], [6.33, 11.17, 3.67], [13.16, 13.82, 3.81], [1.98, 2.42, 4.3], [2.23, 10.9, 1.38], [0.69, 9.08, 9.05], [8.19, 0.61, 5.74], [1.5, 7.35, 5.87], [12.63, 8.51, 7.59], [3.56, 7.43, 1.81], [9.32, 0.4, 9.46], [3.28, 0.35, 7.1], [13.14, 9.24, 11.17], [9.89, 5.57, 7.87], [11.7, 6.08, 13.0], [4.19, 8.81, 9.14], [2.54, 11.98, 4.53], [12.96, 3.53, 13.0], [9.77, 8.46, 1.79], [7.4, 13.63, 13.62], [5.53, 4.1, 3.2], [0.43, 8.52, 0.54], [11.09, 1.95, 8.23], [2.26, 5.43, 11.19], [7.99, 3.57, 10.41], [6.04, 4.82, 9.62], [9.28, 10.24, 9.02], [1.4, 1.82, 10.09], [10.34, 9.43, 4.16], [5.84, 8.6, 2.02], [4.41, 12.06, 0.56], [12.03, 11.29, 0.96], [5.25, 2.75, 1.07], [2.33, 7.19, 9.3], [7.72, 5.15, 2.68], [8.78, 3.23, 1.65], [11.54, 5.23, 2.98], [6.57, 8.49, 9.53], [1.81, 5.17, 4.41], [9.14, 13.65, 1.86], [5.98, 2.96, 6.81], [11.44, 3.02, 4.69], [10.74, 8.69, 10.59], [12.24, 0.51, 11.54], [7.41, 2.35, 13.68], [5.11, 11.87, 10.42]], "S": [[8.09, 8.59, 7.9], [6.5, 6.66, 10.8], [6.31, 10.75, 1.17], [3.25, 10.18, 3.42], [10.91, 3.73, 1.31], [13.71, 7.33, 12.33], [4.27, 12.95, 5.56], [7.55, 1.4, 10.44], [2.58, 12.92, 8.84], [13.51, 2.33, 3.72], [11.58, 7.16, 1.27], [8.85, 1.63, 3.24], [0.88, 11.5, 5.97], [3.9, 9.92, 7.2], [10.03, 4.18, 9.77], [2.72, 8.91, 0.05], [1.6, 1.66, 6.53], [3.55, 10.12, 10.83], [7.91, 4.21, 12.55], [9.94, 7.13, 11.98], [11.55, 7.12, 9.05], [4.77, 13.06, 12.45], [11.14, 2.33, 12.18], [5.36, 2.41, 4.74], [4.57, 5.86, 0.33], [1.9, 5.81, 7.6], [8.17, 2.69, 6.95], [6.78, 8.9, 4.02], [5.08, 1.31, 8.08], [5.61, 5.09, 7.44]], "Te": [[10.9, 0.55, 5.93], [12.67, 6.99, 5.48], [4.28, 6.0, 4.37], [13.84, 11.14, 12.87], [1.81, 13.7, 2.72], [12.22, 4.23, 7.05], [9.86, 10.36, 13.81], [4.09, 3.58, 10.8], [10.25, 12.7, 11.39], [7.72, 7.06, 0.75], [12.8, 10.24, 3.22], [0.71, 0.77, 12.64], [13.13, 0.43, 9.05], [2.73, 2.55, 0.47], [9.34, 6.07, 4.39], [0.05, 4.19, 10.43], [11.84, 0.02, 1.35], [0.9, 5.85, 1.84], [11.29, 10.69, 7.25], [9.04, 11.89, 3.87], [7.26, 10.24, 11.31], [5.67, 0.16, 1.98], [8.03, 12.55, 7.97]]}}, "density": {"method": "The volume that VASP's r²SCAN+rVV10 gave after the learned potential's quench.", "known_error": "It was about 4% under the measured density in 32 chalcogenide glasses and films.", "g_per_cm3": 4.54}, "thermal_conductivity": {"method": "Calculated by the harmonic theory of Allen and Feldman, in r²SCAN+rVV10 without spin, by our plane-wave PAW DFT code. That relaxed the cell's atoms again at its volume, to 0.003 eV/Å, and found its force constants by perturbation theory, at 300 eV and Γ. They were interpolated to 4×4×4 wavevectors. The long-ranged forces of the Born charges are left out in this cell, where the filled and empty levels at that k-point, which may be a defect's, lie within 0.5 eV, and the levels there are smeared by 0.05 eV. A mode's diffusivity sums its couplings to the others by the heat flux, and we gave that sum's delta function a Gaussian's standard deviation of 0.46 meV, which is four spacings of the lower half of the modes. The modes have Bose–Einstein statistics, and the structure is frozen at every temperature. Anharmonicity, the long free paths of sound waves, any electrons' heat and a film's interfaces are left out.", "known_error": "It usually reads low, and it failed its check on changes. For about 35 chalcogenide glasses and films at room temperature, it gave a median of about 0.75 of the measured value, and 0.6 to 1.15 for eight in ten. Most bulk selenides read about 0.7, as did Ge₂Sb₂Te₅, the best-measured film, while one laboratory's films and two Te-rich glasses mostly read high. It followed the changes among bulk Ge–Ga–Se glasses, but among like tellurides it did worse than assuming none. Other temperatures are unchecked, and many such glasses soften or crystallise below 600 K.", "at_300_k_w_per_m_k": 0.199, "along_x_y_and_z_at_300_k_w_per_m_k": [0.201, 0.218, 0.179], "by_temperature_w_per_m_k": {"100 K": 0.176, "150 K": 0.189, "200 K": 0.195, "250 K": 0.198, "300 K": 0.199, "400 K": 0.201, "500 K": 0.202, "600 K": 0.202}}, "run_times": ["r²SCAN+rVV10 relaxation, perturbation theory and Allen–Feldman sums in our DFT code (100 atoms): 627 s on 16 vCPUs (AMD EPYC)."]}